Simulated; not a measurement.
{"defect": "N in place of O", "place": "5.5 Å into the amorphous HfO₂ from interface 1, amorphous InGa₃Zn₂O₈ under amorphous HfO₂", "stack": "amorphous HfO₂ on amorphous InGa₃Zn₂O₈", "series": ["N on the O site in a stack of amorphous HfO₂ on amorphous InGa₃Zn₂O₈, by its depth at interface 1, amorphous InGa₃Zn₂O₈ under amorphous HfO₂"], "model": "The clean cell has 260 atoms and is 11.0 × 11.0 Å in the plane. It repeats 14 Å of amorphous InGa₃Zn₂O₈ and 12 Å of amorphous HfO₂, with no vacuum. The periodic stack has 14 Å of amorphous InGa₃Zn₂O₈ and 12 Å of amorphous HfO₂, with two abrupt interfaces and no hydrogen. Both glasses were melted and quenched together, with walls to keep their cations from mixing, on the learned potential NEP89, and then annealed on the learned potential PET-MAD, while a restraint kept the layers from polarising along the normal. This one was chosen from 8 that r²SCAN relaxed, by their energies, gaps, built-in fields and odd coordinations. It was quenched as InGaZnO₄, and Ga then replaced half of the In, evenly in depth and on the sites with fewer neighbours. r²SCAN aged it by keeping whichever of 601 local disturbances lowered it, and relaxed its atoms and its period at a fixed area. The glass rearranged on that replacement, with atoms moving by up to 2.3 Å, so a site may have other neighbours than in the InGaZnO₄ stack. It is one model of many possible local structures.", "method": "Plane-wave PAW DFT in our DFT code, with waves that fade out about a cutoff of 510 eV and end at 561, the one k-point (¼, ¼, ¼) and 0.01 eV of Gaussian smearing. The meta-GGA r²SCAN and the screened hybrid HSE06 each relaxed all the atoms, at a fixed lattice. The learned potential PET-MAD, which knows no charge, relaxed 44 starts near this site and proposed 14 forms. Rough neutral single points, and then the relaxed states' orbitals, suggested which charges could be stable with the Fermi level between about 0.3 and 4.5 eV on HSE06's scale below. No charge past ±4 was tried, nor past ±2 in a cell that differs from the clean one only by an O atom or an added H. This case is an exception, as its search went on to +5. r²SCAN relaxed the likeliest forms, and some that were built by rule, with the charge +5, +4, +3, +2, +1, 0 or −1. In each charge that it held, it also relaxed any new form among the lowest two that another learned potential found from those forms and 32 or more distortions. That search had two rounds, whose starts and forms are counted together, repeats included. The second had more and other distortions, and handed up to twice as many forms to r²SCAN. HSE06 relaxed the lowest of them and further starts, with the charge +5, +4, +3, +2, +1, 0 or −1. Each charge's lowest state was then solved again, in every functional, with a free spin and a search for lower electronic states. A charge counts only if it stays at the defect. Its periodic images are removed by this study's own solution of Komsa and Pasquarello's model, with a Gaussian charge and a fitted dipole between layers of calculated permittivity, lined up at the far atoms. As a check, HSE06 relaxed each state again in a cell of twice the area, without that search. A layer's band edges are calculated apart, in the same functional on a k-mesh, and lined up by the potential at its inner atoms. They are the bulk material's, and lack a thin layer's confinement, though a monolayer's are those of the lone sheet. A crystal's have r²SCAN's shift from spin–orbit coupling, which nothing else has, and a glass's lie in the tails of its bands. No energy has vibrations or temperature.", "known_errors": "Against 10 measured levels of dangling bonds at Si and SiC under SiO₂, HSE06 was 0.58 eV off on average (28% of the gap). That failed our check, as it did no better between like cases than predicting no change. On Si its +1/0 levels were on average 0.31 eV too low (28%), and its 0/−1 levels 0.13 eV too high (12%). On SiC those of a C adatom over a second-layer C, which may not be the measured centre, were 2.01 eV too high (62%). Against 46 measured levels of main-group defects in bulk crystals, placed in the middle of such stacks' channels, HSE06 gave a value for 43, and was 0.13 eV off on average (7% of the gap). That missed our marks, but beat predicting no change between like cases. Against 24 measured levels of transition metals placed likewise, HSE06 was 0.18 eV off on average (13% of the gap). That passed our check. Against 9 measured levels in insulators, which are less surely assigned, HSE06 gave a value for 7, and was 0.54 eV off on average (8% of the insulator's calculated gap), mostly too low. That missed our marks, but beat predicting no change between like cases. Against 36 measured valence offsets at insulators, HSE06 was 0.73 eV off on average (36% of their size), mostly too low. That missed our marks, but beat predicting no change between like cases. HSE06's isotropic hyperfine couplings were a median of 22% from 9 measured ones. That missed our marks, but beat predicting no change between like cases. A 4×4 k-mesh moved r²SCAN's formation energies of seven defects by up to 0.03 eV (about 1%) in a stack on Si that is 12 Å wide, and a Si vacancy's by 0.18 eV (about 5%) in one of 11 Å. The search for forms had one round unless the method says two, and it can miss a lower one, above all in a glass. After one round, a harder search put some charge over 0.1 eV lower in r²SCAN in 18 of 70 random defects, by 0.55 eV on average (19% of those formation energies) and up to 1.3. After two, a third round did so in 8 of 50 others, by 0.47 eV on average (23% of those formation energies) and up to 1.0. A state with fewer than two unpaired electrons had our DFT code's light search for lower electronic states, and its standard one lowered none of 180 such states. In 139 defects, VASP's r²SCAN levels on the same structures differed by 0.02 eV on average (0.8% of the first layer's HSE06 gap).", "notes": ["In HSE06 these atoms have left their sites in the clean stack, by up to 2.6 Å: in charge +5, +4, +2 and +1, N261 and O131; in charge +3, N261. The energies and levels of such a charge include that rearrangement.", "In charge 0 the atoms ended in different forms in HSE06 and r²SCAN, so part of their difference is one of structure.", "A cell of twice the area moves HSE06's energy of charge +5 by -0.26 eV and +4 by -0.23 eV, so the values aren't converged to better than that.", "In a cell of twice the area, charge +4 relaxed to other bonds, which is part of its change there.", "The defect may have further levels in its own layer's wider gap, since a charge whose orbital lies in the bands of amorphous InGa₃Zn₂O₈ can't be kept on it here.", "In HSE06 the valence band of amorphous HfO₂ reaches into the gap of amorphous InGa₃Zn₂O₈, to 0.52 eV, so a level or a Fermi level under that lies in that band.", "At a level outside the gap of amorphous InGa₃Zn₂O₈, one of the two charges would in time give its carrier to those bands. It stays at the defect here, since this thin cell's gap is wider or its own atoms hold it."], "conventions": "Edges, levels and orbitals count from each functional's own valence edge of amorphous InGa₃Zn₂O₈, where that layer comes nearest to the defect. A formation energy has the Fermi level there, and exchanges atoms with N₂ molecules and O₂ molecules. Atoms keep their numbers in the clean stack. The near atoms' places count from the defect's centre, with z across the layers. Each is at its periodic image nearest that, so a bond may cross the cell's edge. An IAO charge is an atom's charge in our DFT code's intrinsic atomic orbitals. A distortion includes any shift of whole layers against each other, which so small a cell can exaggerate.", "the_site_in_the_clean_stack_in_HSE06": {"atoms": [{"atom": "O221", "bonds_angstrom": ["Hf 1.988", "Hf 2.174", "Hf 2.291", "Hf 2.787"], "bond_angles_degrees": [85.8, 86.9, 102.7, 106.9, 124.4, 137.6], "iao_charge": -0.77}]}, "band_edges_eV": {"HSE06": {"amorphous InGa₃Zn₂O₈": {"valence": 0.0, "conduction": 2.86}, "amorphous HfO₂": {"valence": 0.52, "conduction": 6.08}}, "HISS": {"amorphous InGa₃Zn₂O₈": {"valence": 0.0, "conduction": 3.81}, "amorphous HfO₂": {"valence": 0.57, "conduction": 6.93}}, "TASK": {"amorphous InGa₃Zn₂O₈": {"valence": 0.0, "conduction": 2.71}, "amorphous HfO₂": {"valence": 0.38, "conduction": 5.69}}, "r²SCAN": {"amorphous InGa₃Zn₂O₈": {"valence": 0.0, "conduction": 1.71}, "amorphous HfO₂": {"valence": 0.4, "conduction": 4.85}}}, "lowest held charges as the Fermi level rises through the gap of amorphous InGa₃Zn₂O₈": {"HSE06": ["+5", "+4", "+2", "−1"], "HISS": ["+5", "+4", "+2", "−1"], "TASK": ["+5", "+3", "+2", "−1"], "r²SCAN": ["+5", "+4", "+2"]}, "charge_transition_levels": [{"charges": "+5/+4", "eV": {"HSE06": 2.05, "HISS": 2.38, "TASK": 1.39, "r²SCAN": 1.19}, "against amorphous InGa₃Zn₂O₈": {"in the gap": ["HSE06", "HISS", "TASK", "r²SCAN"]}, "in_HSE06": {"both_charges_can_be_the_lowest": true, "mass_weighted_distortion_angstrom_root_u": 4.7, "from the edges of amorphous InGa₃Zn₂O₈, eV": {"over_valence": 2.05, "under_conduction": 0.81}, "from the edges of amorphous HfO₂, eV": {"over_valence": 1.53, "under_conduction": 4.03}, "at the fixed atoms of charge +5": {"vertical_level_eV": 3.59, "relaxation_energy_eV": 1.54}, "at the fixed atoms of charge +4": {"vertical_level_eV": 0.65, "relaxation_energy_eV": 1.39}, "eV in a cell of twice the area": 2.08}}, {"charges": "+4/+3", "eV": {"HSE06": 2.7, "HISS": 3.17, "TASK": 1.26, "r²SCAN": 1.56}, "against amorphous InGa₃Zn₂O₈": {"in the gap": ["HSE06", "HISS", "TASK", "r²SCAN"]}, "in_HSE06": {"both_charges_can_be_the_lowest": false, "mass_weighted_distortion_angstrom_root_u": 13.1, "note": "The two charges differ in their bonds, so the distortion and any relaxation energy include that rebonding, which may have a barrier.", "from the edges of amorphous InGa₃Zn₂O₈, eV": {"over_valence": 2.7, "under_conduction": 0.16}, "from the edges of amorphous HfO₂, eV": {"over_valence": 2.17, "under_conduction": 3.38}, "eV in a cell of twice the area": 2.78}}, {"charges": "+4/+2", "eV": {"HSE06": 2.41, "HISS": 2.93, "TASK": 1.44, "r²SCAN": 1.41}, "against amorphous InGa₃Zn₂O₈": {"in the gap": ["HSE06", "HISS", "TASK", "r²SCAN"]}, "in_HSE06": {"both_charges_can_be_the_lowest": true, "mass_weighted_distortion_angstrom_root_u": 14.1, "note": "The two charges differ in their bonds, so the distortion and any relaxation energy include that rebonding, which may have a barrier.", "from the edges of amorphous InGa₃Zn₂O₈, eV": {"over_valence": 2.41, "under_conduction": 0.45}, "from the edges of amorphous HfO₂, eV": {"over_valence": 1.88, "under_conduction": 3.67}, "eV in a cell of twice the area": 2.46}}, {"charges": "+3/+2", "eV": {"HSE06": 2.12, "HISS": 2.7, "TASK": 1.62, "r²SCAN": 1.26}, "against amorphous InGa₃Zn₂O₈": {"in the gap": ["HSE06", "HISS", "TASK", "r²SCAN"]}, "in_HSE06": {"both_charges_can_be_the_lowest": false, "mass_weighted_distortion_angstrom_root_u": 8.8, "note": "The two charges differ in their bonds, so the distortion and any relaxation energy include that rebonding, which may have a barrier.", "from the edges of amorphous InGa₃Zn₂O₈, eV": {"over_valence": 2.12, "under_conduction": 0.75}, "from the edges of amorphous HfO₂, eV": {"over_valence": 1.59, "under_conduction": 3.96}, "at the fixed atoms of charge +3": {"vertical_level_eV": 3.92, "relaxation_energy_eV": 1.81}, "at the fixed atoms of charge +2": {"vertical_level_eV": 0.56, "relaxation_energy_eV": 1.55}, "eV in a cell of twice the area": 2.14}}, {"charges": "+2/+1", "eV": {"HSE06": 3.02, "HISS": 3.61, "TASK": 2.2, "r²SCAN": 2.08}, "against amorphous InGa₃Zn₂O₈": {"over the conduction edge": ["HSE06", "r²SCAN"], "in the gap": ["HISS", "TASK"]}, "in_HSE06": {"both_charges_can_be_the_lowest": false, "mass_weighted_distortion_angstrom_root_u": 9.0, "note": "The two charges differ in their bonds, so the distortion and any relaxation energy include that rebonding, which may have a barrier.", "note_on_the_distortion": "Its largest move is Zn49's, about 9 Å from the defect, and may be a rearrangement of the stack's own. The atoms within 5 Å of the defect give 4.6 Å√u.", "from the edges of amorphous InGa₃Zn₂O₈, eV": {"over_valence": 3.02, "under_conduction": -0.16}, "from the edges of amorphous HfO₂, eV": {"over_valence": 2.49, "under_conduction": 3.06}, "at the fixed atoms of charge +1": {"vertical_level_eV": 1.44, "relaxation_energy_eV": 1.58}, "eV in a cell of twice the area": 3.03}}, {"charges": "+2/−1", "eV": {"HSE06": 2.66, "HISS": 3.22, "TASK": 1.8, "r²SCAN": 1.73}, "against amorphous InGa₃Zn₂O₈": {"in the gap": ["HSE06", "HISS", "TASK"], "over the conduction edge": ["r²SCAN"]}, "in_HSE06": {"both_charges_can_be_the_lowest": true, "mass_weighted_distortion_angstrom_root_u": 21.5, "note": "The two charges differ in their bonds, so the distortion and any relaxation energy include that rebonding, which may have a barrier.", "from the edges of amorphous InGa₃Zn₂O₈, eV": {"over_valence": 2.66, "under_conduction": 0.2}, "from the edges of amorphous HfO₂, eV": {"over_valence": 2.14, "under_conduction": 3.42}, "eV in a cell of twice the area": 2.72}}, {"charges": "+1/0", "eV": {"HSE06": 2.5, "HISS": 2.91, "TASK": 1.5, "r²SCAN": 1.46}, "against amorphous InGa₃Zn₂O₈": {"in the gap": ["HSE06", "HISS", "TASK", "r²SCAN"]}, "in_HSE06": {"both_charges_can_be_the_lowest": false, "mass_weighted_distortion_angstrom_root_u": 15.4, "note": "The two charges differ in their bonds, so the distortion and any relaxation energy include that rebonding, which may have a barrier.", "from the edges of amorphous InGa₃Zn₂O₈, eV": {"over_valence": 2.5, "under_conduction": 0.36}, "from the edges of amorphous HfO₂, eV": {"over_valence": 1.98, "under_conduction": 3.57}, "at the fixed atoms of charge 0": {"vertical_level_eV": 0.58, "relaxation_energy_eV": 1.92}, "eV in a cell of twice the area": 2.65}}, {"charges": "0/−1", "eV": {"HSE06": 2.46, "HISS": 3.14, "TASK": 1.7, "r²SCAN": 1.67}, "against amorphous InGa₃Zn₂O₈": {"in the gap": ["HSE06", "HISS", "TASK", "r²SCAN"]}, "in_HSE06": {"both_charges_can_be_the_lowest": false, "mass_weighted_distortion_angstrom_root_u": 13.6, "note": "The two charges differ in their bonds, so the distortion and any relaxation energy include that rebonding, which may have a barrier.", "from the edges of amorphous InGa₃Zn₂O₈, eV": {"over_valence": 2.46, "under_conduction": 0.4}, "from the edges of amorphous HfO₂, eV": {"over_valence": 1.94, "under_conduction": 3.61}, "at the fixed atoms of charge −1": {"vertical_level_eV": 1.02, "relaxation_energy_eV": 1.44}, "eV in a cell of twice the area": 2.47}}], "U = E(q+1) + E(q−1) − 2E(q), in eV, by q": {"+4": {"HSE06": 0.65, "HISS": 0.79, "TASK": -0.14, "r²SCAN": 0.37}, "+3": {"HSE06": -0.58, "HISS": -0.47, "TASK": 0.37, "r²SCAN": -0.31}, "+2": {"HSE06": 0.9, "HISS": 0.91, "TASK": 0.58, "r²SCAN": 0.82}, "+1": {"HSE06": -0.51, "HISS": -0.7, "TASK": -0.7, "r²SCAN": -0.62}, "0": {"HSE06": -0.04, "HISS": 0.22, "TASK": 0.2, "r²SCAN": 0.21}}, "charge_states": [{"charge": "+5", "formation_energy_eV": {"HSE06": -7.17, "HISS": -9.43, "r²SCAN": -2.42}, "in_HSE06": {"net_spin_moment_mu_B": 0, "atoms": [{"atom": "N261", "bonds_angstrom": {"O131": 1.208, "O198": 1.255, "Hf159": 2.457}, "bond_angles_degrees": [97.2, 115.3, 147.2], "iao_charge": 0.33}, {"atom": "Ga2", "bonds_angstrom": {"O90": 1.849, "O78": 1.865, "O212": 1.893, "O249": 1.904}, "bond_angles_degrees": [91.3, 96.0, 98.7, 103.4, 110.1, 149.1], "iao_charge": 1.08, "iao_charge_in_the_clean_stack": 1.06}, {"atom": "O195", "bonds_angstrom": {"Ga15": 2.002, "Hf143": 2.091, "Hf144": 2.191}, "bond_angles_degrees": [89.6, 99.9, 104.9], "iao_charge": -0.78, "iao_charge_in_the_clean_stack": -0.8}, {"atom": "Zn49", "bonds_angstrom": {"O228": 1.953, "O96": 1.977, "O110": 2.021}, "bond_angles_degrees": [117.2, 118.9, 119.1], "iao_charge": 1.49, "iao_charge_in_the_clean_stack": 1.47}, {"atom": "O98", "bonds_angstrom": {"Hf148": 2.072, "Hf169": 2.092, "In38": 2.234}, "bond_angles_degrees": [94.7, 102.4, 144.2], "iao_charge": -0.83, "iao_charge_in_the_clean_stack": -0.99}, {"atom": "Zn60", "bonds_angstrom": {"O82": 1.942, "O72": 1.974, "O259": 2.056, "O213": 2.219}, "bond_angles_degrees": [77.8, 90.5, 102.1, 103.6, 109.4, 159.4], "iao_charge": 1.52, "iao_charge_in_the_clean_stack": 1.51}, {"atom": "O109", "bonds_angstrom": {"Hf171": 1.972, "Hf170": 2.116, "Hf147": 2.323}, "bond_angles_degrees": [101.0, 114.2, 129.1], "iao_charge": -0.82, "iao_charge_in_the_clean_stack": -0.94}, {"atom": "O131", "bonds_angstrom": {"N261": 1.208, "Hf176": 2.407}, "bond_angles_degrees": [134.6], "iao_charge": -0.29, "iao_charge_in_the_clean_stack": -0.78}], "new_bonds_angstrom": {"Zn51–O95": 2.28, "Zn60–O213": 2.22, "O73–Hf164": 2.21, "O131–N261": 1.21, "Hf159–N261": 2.46, "Hf178–O242": 2.21, "O198–N261": 1.26}, "broken_bonds_angstrom": {"Ga2–O195": 2.6, "Zn49–O98": 3.0, "Zn60–O109": 2.4, "O131–Hf159": 3.53, "O131–Hf165": 3.78, "Hf159–O198": 2.9}, "largest_move_of_a_host_atom_angstrom": {"within 5 Å": 1.49, "beyond": 0.71}, "localised_orbitals": [{"eV": 2.95, "spin": "both", "filling": 0.0, "share_on_the_near_atoms": 0.96, "largest_shares": {"N261": 0.44, "O131": 0.25, "O198": 0.18}}], "included_correction_for_periodic_images_eV": 1.07, "near_atoms_angstrom": {"O131": [-0.72, 1.14, 0.33], "O201": [-0.22, -0.66, -1.99], "Hf167": [-0.69, -2.06, -0.44], "O254": [-1.38, -1.22, 1.3], "N261": [-1.08, 2.04, -0.39], "Hf164": [1.32, 0.88, -1.91], "O198": [-0.47, 2.13, -1.48], "O126": [0.68, 0.04, 2.75], "O202": [2.69, -0.34, 0.95], "Hf176": [-1.31, 0.41, 2.55], "O92": [0.94, -2.74, 0.57], "O248": [2.27, 2.01, -0.51], "O88": [2.6, -0.55, -1.63], "Hf166": [1.66, -1.68, 2.19], "O208": [-0.76, 2.37, 2.85], "O187": [-3.76, 0.05, -1.04], "O117": [1.55, 0.2, -3.84], "Hf159": [-2.71, 3.83, -0.8], "Hf143": [-2.84, 2.09, -4.39], "Hf148": [-1.89, -0.4, 5.85], "Hf170": [3.86, -4.02, -3.06], "Hf169": [-1.34, 2.6, 6.15], "Hf171": [-4.59, 4.69, -3.16], "O72": [2.83, -5.17, -4.37], "O195": [-3.81, 1.59, -6.18], "Hf147": [-4.61, -2.96, -5.12], "O98": [-1.57, 0.94, 7.4], "Hf144": [5.38, 0.65, -5.39], "O78": [-2.54, -0.86, -7.47], "O109": [5.49, -4.86, -4.12], "O110": [1.14, 0.88, 8.58], "O259": [4.85, -3.56, -6.41], "Ga15": [-4.88, 3.22, -6.65], "O213": [2.02, -5.25, -6.89], "Zn60": [4.02, -5.38, -5.93], "Ga2": [-4.21, -0.23, -8.0], "O212": [5.1, 0.48, -7.53], "O96": [0.33, -2.4, 9.04], "Zn49": [0.0, -0.51, 9.51], "In38": [-2.49, 1.84, 9.23], "O90": [-4.97, -1.83, -8.52], "O82": [5.11, 4.75, -7.28], "O249": [-3.62, 0.53, -9.65], "O228": [-1.76, 0.01, 10.18]}}, "change of HSE06's formation energy in a cell of twice the area, eV": -0.26, "higher_forms_without_the_electronic_search": {"HSE06": [{"eV_higher": 0.06, "net_spin_moment_mu_B": 0, "new_bonds_angstrom": {"Zn51–O95": 2.27, "Zn60–O213": 2.23, "O73–Hf164": 2.21, "Hf171–O255": 2.65, "Hf178–O242": 2.22, "O198–N261": 1.25}, "broken_bonds_angstrom": {"Ga2–O195": 2.62, "Zn49–O98": 3.01, "Zn60–O109": 2.4, "O131–Hf165": 3.17, "Hf146–O198": 2.83}}], "r²SCAN": [{"eV_higher": 0.04, "net_spin_moment_mu_B": 0, "new_bonds_angstrom": {"Zn51–O95": 2.23, "Zn60–O213": 2.25, "O73–Hf164": 2.2, "O131–N261": 1.24, "Hf164–N261": 2.44, "Hf171–O255": 2.59, "Hf178–O242": 2.22, "O198–N261": 1.26}, "broken_bonds_angstrom": {"Ga2–O195": 2.59, "Zn49–O98": 2.98, "Zn60–O109": 2.37, "O131–Hf165": 3.16, "Hf146–O198": 2.83}}]}}, {"charge": "+4", "formation_energy_eV": {"HSE06": -5.12, "HISS": -7.05}, "in_HSE06": {"net_spin_moment_mu_B": 1, "atoms": [{"atom": "N261", "bonds_angstrom": {"O131": 1.285, "O198": 1.351, "Hf159": 2.249}, "bond_angles_degrees": [99.7, 111.5, 145.7], "iao_charge": 0.1}, {"atom": "Ga2", "bonds_angstrom": {"O90": 1.859, "O78": 1.866, "O212": 1.897, "O249": 1.916}, "bond_angles_degrees": [90.4, 95.8, 97.6, 102.0, 109.6, 151.1], "iao_charge": 1.07, "iao_charge_in_the_clean_stack": 1.06}, {"atom": "O195", "bonds_angstrom": {"Ga15": 2.009, "Hf143": 2.11, "Hf144": 2.198}, "bond_angles_degrees": [89.4, 99.4, 103.8], "iao_charge": -0.78, "iao_charge_in_the_clean_stack": -0.8}, {"atom": "Zn49", "bonds_angstrom": {"O228": 1.952, "O96": 1.974, "O110": 2.014}, "bond_angles_degrees": [117.6, 119.1, 119.2], "iao_charge": 1.49, "iao_charge_in_the_clean_stack": 1.47}, {"atom": "O98", "bonds_angstrom": {"Hf169": 2.093, "Hf148": 2.105, "In38": 2.213}, "bond_angles_degrees": [93.5, 102.3, 145.2], "iao_charge": -0.85, "iao_charge_in_the_clean_stack": -0.99}, {"atom": "Zn60", "bonds_angstrom": {"O82": 1.948, "O72": 1.967, "O259": 2.05, "O213": 2.235}, "bond_angles_degrees": [77.9, 90.6, 102.1, 102.9, 109.4, 159.6], "iao_charge": 1.52, "iao_charge_in_the_clean_stack": 1.51}, {"atom": "O109", "bonds_angstrom": {"Hf171": 1.985, "Hf170": 2.117, "Hf147": 2.311}, "bond_angles_degrees": [100.8, 114.8, 128.2], "iao_charge": -0.83, "iao_charge_in_the_clean_stack": -0.94}, {"atom": "O131", "bonds_angstrom": {"N261": 1.285, "Hf176": 2.229}, "bond_angles_degrees": [132.5], "iao_charge": -0.45, "iao_charge_in_the_clean_stack": -0.78}], "new_bonds_angstrom": {"Zn60–O213": 2.23, "O73–Hf164": 2.19, "O131–N261": 1.28, "Hf159–N261": 2.25, "Hf178–O242": 2.25, "O198–N261": 1.35}, "broken_bonds_angstrom": {"Ga2–O195": 2.52, "Zn49–O98": 2.99, "Zn60–O109": 2.39, "O131–Hf159": 3.39, "O131–Hf165": 3.58}, "largest_move_of_a_host_atom_angstrom": {"within 5 Å": 1.34, "beyond": 0.69}, "hirshfeld_spins": {"N261": 0.49, "O131": 0.24, "O198": 0.14}, "hyperfine_couplings_MHz": [{"atom": "O131", "isotope": "O-17", "isotropic": -26.4, "principal_values": [-111.5, 15.0, 17.4]}, {"atom": "N261", "isotope": "N-14", "isotropic": 34.0, "principal_values": [-1.0, 0.4, 102.6]}, {"atom": "O198", "isotope": "O-17", "isotropic": -15.6, "principal_values": [-63.2, 7.1, 9.2]}, {"atom": "Hf159", "isotope": "Hf-177", "isotropic": -14.9, "principal_values": [-17.7, -16.0, -11.0]}], "localised_orbitals": [{"eV": 1.25, "spin": "up", "filling": 1.0, "share_on_the_near_atoms": 0.95, "largest_shares": {"N261": 0.42, "O131": 0.26, "O198": 0.18}}, {"eV": 4.2, "spin": "down", "filling": 0.0, "share_on_the_near_atoms": 0.91, "largest_shares": {"N261": 0.39, "O131": 0.17, "Hf159": 0.11, "O198": 0.1}}], "included_correction_for_periodic_images_eV": 0.64, "near_atoms_angstrom": {"O131": [-0.91, 1.07, 0.28], "O201": [-0.25, -0.69, -2.02], "Hf167": [-0.69, -2.05, -0.46], "O254": [-1.36, -1.3, 1.3], "Hf164": [1.26, 0.93, -1.87], "N261": [-1.15, 2.15, -0.37], "O198": [-0.41, 2.23, -1.49], "Hf176": [-1.28, 0.46, 2.39], "O126": [0.68, 0.04, 2.76], "O202": [2.69, -0.33, 0.99], "O92": [0.95, -2.73, 0.57], "O88": [2.56, -0.53, -1.6], "O248": [2.3, 2.0, -0.49], "Hf166": [1.65, -1.67, 2.19], "O208": [-0.74, 2.38, 2.86], "O187": [-3.78, 0.02, -1.05], "O117": [1.52, 0.2, -3.82], "Hf159": [-2.67, 3.76, -0.8], "Hf143": [-2.85, 2.06, -4.39], "Hf148": [-1.87, -0.38, 5.79], "Hf170": [3.85, -4.02, -3.06], "Hf169": [-1.34, 2.61, 6.14], "Hf171": [-4.58, 4.67, -3.13], "O72": [2.83, -5.18, -4.37], "O195": [-3.82, 1.55, -6.19], "Hf147": [-4.6, -2.99, -5.1], "Hf144": [5.36, 0.63, -5.37], "O98": [-1.57, 0.95, 7.39], "O78": [-2.53, -0.88, -7.45], "O109": [5.48, -4.87, -4.11], "O110": [1.15, 0.89, 8.59], "O259": [4.84, -3.58, -6.4], "Ga15": [-4.89, 3.19, -6.64], "O213": [2.0, -5.27, -6.89], "Zn60": [4.02, -5.4, -5.92], "Ga2": [-4.2, -0.22, -7.96], "O212": [5.08, 0.46, -7.52], "O96": [0.33, -2.4, 9.04], "Zn49": [0.0, -0.5, 9.49], "In38": [-2.48, 1.84, 9.2], "O90": [-4.95, -1.83, -8.5], "O82": [5.1, 4.73, -7.28], "O249": [-3.62, 0.53, -9.62], "O228": [-1.75, 0.01, 10.18]}}, "change of HSE06's formation energy in a cell of twice the area, eV": -0.23, "higher_forms_without_the_electronic_search": {"HSE06": [{"eV_higher": 0.09, "net_spin_moment_mu_B": 1, "new_bonds_angstrom": {"Zn60–O213": 2.23, "O73–Hf164": 2.2, "O131–N261": 1.32, "Hf164–N261": 2.31, "Hf178–O242": 2.26, "O198–N261": 1.35}, "broken_bonds_angstrom": {"Ga2–O195": 2.55, "Zn49–O98": 3.01, "Zn60–O109": 2.47, "O131–Hf165": 3.12}}], "r²SCAN": [{"eV_higher": 0.05, "net_spin_moment_mu_B": 1, "new_bonds_angstrom": {"Zn60–O213": 2.26, "O73–Hf164": 2.2, "O131–N261": 1.33, "Hf164–N261": 2.32, "Hf178–O242": 2.26, "O198–N261": 1.38}, "broken_bonds_angstrom": {"Ga2–O195": 2.5, "Zn49–O98": 2.98, "Zn60–O109": 2.42, "O131–Hf165": 3.08}}, {"eV_higher": 0.31, "net_spin_moment_mu_B": 1, "new_bonds_angstrom": {"Zn49–O215": 2.2, "Zn53–O98": 2.0, "Zn60–O213": 2.25, "O64–Hf173": 2.49, "O73–Hf164": 2.21, "O94–Hf176": 2.19, "O108–Hf148": 2.59, "O131–Hf164": 2.66, "O131–N261": 1.32, "Hf159–N261": 2.32, "Hf178–O242": 2.37, "O208–N261": 1.38}, "broken_bonds_angstrom": {"In38–O98": 3.31, "Zn49–O98": 3.14, "Zn53–O94": 3.18, "Zn60–O109": 2.41, "O94–Hf148": 3.05, "O131–Hf159": 3.27, "O131–Hf165": 3.89, "Hf141–O208": 3.31}}, {"eV_higher": 0.82, "net_spin_moment_mu_B": 1, "new_bonds_angstrom": {"Zn49–O215": 2.29, "Zn60–O213": 2.25, "O64–Hf173": 2.31, "O73–Hf164": 2.16, "O86–Hf176": 2.7, "O94–Hf176": 2.67, "O131–N261": 1.15, "Hf164–N261": 2.33, "Hf178–O242": 2.31}, "broken_bonds_angstrom": {"Zn49–O98": 3.03, "Zn60–O109": 2.38, "O131–Hf159": 3.13, "O131–Hf165": 3.47, "O140–Hf179": 2.84}}, {"eV_higher": 1.17, "net_spin_moment_mu_B": 1, "new_bonds_angstrom": {"Zn49–O215": 2.26, "O73–Hf164": 2.26, "O92–N261": 1.4, "O126–N261": 1.31, "Hf164–N261": 2.45, "Hf166–O184": 2.02, "Hf178–O242": 2.46}, "broken_bonds_angstrom": {"Zn49–O98": 3.05, "O92–Hf180": 3.68, "O126–Hf141": 3.08, "Hf153–O184": 3.29}}, {"eV_higher": 1.39, "net_spin_moment_mu_B": 1, "new_bonds_angstrom": {"Zn49–O215": 2.19, "O73–Hf164": 2.16, "O126–N261": 1.15, "Hf164–N261": 2.31, "Hf166–O184": 2.06, "Hf167–N261": 2.65, "Hf178–O242": 2.4}, "broken_bonds_angstrom": {"Zn49–O98": 3.11, "Zn53–O67": 2.6, "O92–Hf180": 3.26, "O126–Hf141": 3.06, "O126–Hf166": 3.23, "Hf153–O184": 3.47}}]}}, {"charge": "+3", "formation_energy_eV": {"HSE06": -2.43, "HISS": -3.89, "r²SCAN": 0.33}, "in_HSE06": {"net_spin_moment_mu_B": 2, "atoms": [{"atom": "N261", "bonds_angstrom": {"O131": 1.248, "Hf164": 2.397}, "bond_angles_degrees": [131.9], "iao_charge": -0.09}, {"atom": "O131", "bonds_angstrom": {"N261": 1.248, "Hf176": 2.368, "Hf159": 2.583}, "bond_angles_degrees": [84.7, 119.8, 147.4], "iao_charge": -0.32, "iao_charge_in_the_clean_stack": -0.78}, {"atom": "Zn49", "bonds_angstrom": {"O228": 1.955, "O96": 1.98, "O110": 2.015}, "bond_angles_degrees": [116.8, 118.9, 119.9], "iao_charge": 1.49, "iao_charge_in_the_clean_stack": 1.47}, {"atom": "O98", "bonds_angstrom": {"Hf148": 2.089, "Hf169": 2.103, "In38": 2.197}, "bond_angles_degrees": [93.6, 103.0, 145.4], "iao_charge": -0.84, "iao_charge_in_the_clean_stack": -0.99}, {"atom": "Hf165", "bonds_angstrom": {"O223": 1.994, "O138": 2.001, "O187": 2.053, "O140": 2.096, "O127": 2.136, "O71": 2.238}, "iao_charge": 1.51, "iao_charge_in_the_clean_stack": 1.5}], "new_bonds_angstrom": {"O64–Hf173": 2.34, "O73–Hf164": 2.21, "O131–N261": 1.25, "Hf164–N261": 2.4, "Hf178–O242": 2.46}, "broken_bonds_angstrom": {"Zn49–O98": 3.0, "O131–Hf165": 3.0}, "largest_move_of_a_host_atom_angstrom": {"within 5 Å": 0.65, "beyond": 0.72}, "hirshfeld_spins": {"N261": 1.17, "O131": 0.49}, "hyperfine_couplings_MHz": [{"atom": "O131", "isotope": "O-17", "isotropic": -21.1, "principal_values": [-53.5, -32.3, 22.4]}, {"atom": "N261", "isotope": "N-14", "isotropic": 25.6, "principal_values": [-12.1, 41.4, 47.4]}, {"atom": "Hf164", "isotope": "Hf-177", "isotropic": 10.4, "principal_values": [8.7, 8.8, 13.6]}, {"atom": "Hf176", "isotope": "Hf-177", "isotropic": -9.7, "principal_values": [-11.1, -9.7, -8.2]}], "localised_orbitals": [{"eV": 0.14, "spin": "up", "filling": 1.0, "share_on_the_near_atoms": 0.67, "largest_shares": {"N261": 0.32, "O131": 0.17, "O198": 0.06}}, {"eV": 0.63, "spin": "up", "filling": 1.0, "share_on_the_near_atoms": 0.96, "largest_shares": {"N261": 0.51, "O131": 0.33}}, {"eV": 3.66, "spin": "down", "filling": 0.0, "share_on_the_near_atoms": 0.93, "largest_shares": {"N261": 0.47, "O131": 0.18}}, {"eV": 4.67, "spin": "down", "filling": 0.0, "share_on_the_near_atoms": 0.64, "largest_shares": {"N261": 0.36, "O131": 0.14}}], "included_correction_for_periodic_images_eV": 0.39, "near_atoms_angstrom": {"N261": [-0.36, 1.03, 0.2], "O201": [-0.38, -0.68, -1.99], "O131": [-1.51, 1.48, 0.41], "Hf167": [-0.7, -2.05, -0.45], "O254": [-1.35, -1.26, 1.33], "Hf164": [1.05, 1.08, -1.74], "Hf176": [-1.29, 0.43, 2.52], "O88": [2.45, -0.43, -1.52], "O126": [0.7, 0.04, 2.84], "O92": [0.99, -2.69, 0.59], "O202": [2.72, -0.29, 1.07], "O248": [2.27, 2.06, -0.45], "O198": [-0.59, 2.57, -1.7], "Hf166": [1.65, -1.65, 2.22], "O208": [-0.68, 2.36, 2.91], "O187": [-3.79, -0.04, -1.09], "O117": [1.43, 0.24, -3.71], "O138": [-3.32, 0.79, 2.44], "Hf159": [-2.34, 3.53, -0.93], "Hf165": [-4.37, 0.68, 0.74], "O140": [-4.07, 2.61, -0.01], "O127": [4.75, 0.97, -0.24], "O223": [-5.39, -1.0, 1.13], "O71": [5.4, 1.94, 2.13], "Hf148": [-1.85, -0.38, 5.84], "Hf169": [-1.32, 2.62, 6.14], "O98": [-1.57, 0.96, 7.41], "O110": [1.15, 0.88, 8.61], "O96": [0.36, -2.4, 9.05], "Zn49": [0.0, -0.5, 9.51], "In38": [-2.47, 1.85, 9.21], "O228": [-1.76, 0.02, 10.18]}}, "change of HSE06's formation energy in a cell of twice the area, eV": -0.14, "higher_forms_without_the_electronic_search": {"HSE06": [{"eV_higher": 0.08, "net_spin_moment_mu_B": 2, "new_bonds_angstrom": {"Zn49–O215": 2.28, "Zn60–O213": 2.22, "O64–Hf173": 2.34, "O73–Hf164": 2.18, "O131–Hf175": 2.49, "O131–N261": 1.24, "Hf176–N261": 2.33, "Hf178–O242": 2.33}, "broken_bonds_angstrom": {"Zn49–O98": 3.05, "Zn60–O109": 2.41, "O131–Hf165": 3.64, "O131–Hf176": 3.01}}], "r²SCAN": [{"eV_higher": 0.1, "net_spin_moment_mu_B": 2, "new_bonds_angstrom": {"Zn49–O215": 2.3, "Zn60–O213": 2.25, "O64–Hf173": 2.36, "O73–Hf164": 2.18, "O131–Hf175": 2.47, "O131–N261": 1.26, "Hf176–N261": 2.34, "Hf178–O242": 2.33}, "broken_bonds_angstrom": {"Zn49–O98": 3.03, "Zn60–O109": 2.36, "O131–Hf165": 3.63, "O131–Hf176": 3.01}}, {"eV_higher": 0.25, "net_spin_moment_mu_B": 0, "new_bonds_angstrom": {"Zn60–O213": 2.29, "O64–Hf173": 2.41, "O73–Hf164": 2.2, "O131–Hf164": 2.42, "O131–N261": 1.24, "Hf159–N261": 2.51, "Hf176–N261": 2.3, "Hf178–O242": 2.35}, "broken_bonds_angstrom": {"Zn49–O98": 2.94, "Zn60–O109": 2.36, "O131–Hf159": 3.34, "O131–Hf165": 4.08}}, {"eV_higher": 0.39, "net_spin_moment_mu_B": 0, "new_bonds_angstrom": {"O64–Hf173": 2.31, "O73–Hf164": 2.22, "O131–N261": 1.24, "Hf164–N261": 2.4, "Hf176–N261": 2.36, "Hf178–O242": 2.42}, "broken_bonds_angstrom": {"Zn49–O98": 2.97, "O131–Hf165": 3.12}}, {"eV_higher": 0.56, "net_spin_moment_mu_B": 2, "new_bonds_angstrom": {"Zn49–O215": 2.29, "O73–Hf164": 2.24, "O126–N261": 1.24, "Hf164–N261": 2.28, "Hf166–O184": 2.14, "Hf167–N261": 2.48, "Hf178–O242": 2.44}, "broken_bonds_angstrom": {"Zn49–O98": 3.02, "O126–Hf141": 3.05, "Hf153–O184": 3.34}}, {"eV_higher": 0.77, "net_spin_moment_mu_B": 0, "new_bonds_angstrom": {"O64–Hf173": 2.43, "O73–Hf164": 2.21, "O131–Hf164": 2.68, "O131–N261": 1.36, "Hf159–N261": 2.05, "Hf178–O242": 2.34, "O198–N261": 1.49}, "broken_bonds_angstrom": {"Zn49–O98": 2.97, "O131–Hf159": 3.39, "O131–Hf165": 3.81}}, {"eV_higher": 0.9, "net_spin_moment_mu_B": 0, "new_bonds_angstrom": {"Zn49–O215": 2.24, "O73–Hf164": 2.25, "O126–N261": 1.22, "Hf164–N261": 2.22, "Hf166–O184": 2.12, "Hf167–N261": 2.33, "Hf178–O242": 2.42}, "broken_bonds_angstrom": {"Zn49–O98": 3.05, "Zn53–O67": 2.38, "O126–Hf141": 3.24, "O126–Hf166": 3.33, "Hf153–O184": 3.4}}, {"eV_higher": 0.99, "net_spin_moment_mu_B": 0, "new_bonds_angstrom": {"O73–Hf164": 2.42, "O92–N261": 1.48, "O126–N261": 1.42, "Hf164–N261": 2.32, "Hf166–O184": 2.03, "Hf167–N261": 2.21, "Hf178–O242": 2.46}, "broken_bonds_angstrom": {"Zn49–O98": 3.0, "O92–Hf180": 3.59, "O126–Hf141": 3.11, "Hf153–O184": 3.29}}]}}, {"charge": "+2", "formation_energy_eV": {"HSE06": -0.31, "HISS": -1.19, "r²SCAN": 1.59}, "in_HSE06": {"net_spin_moment_mu_B": 1, "atoms": [{"atom": "N261", "bonds_angstrom": {"O131": 1.332, "Hf176": 2.221, "Hf159": 2.293, "Hf165": 2.839}, "bond_angles_degrees": [72.3, 83.3, 93.6, 124.2, 134.7, 154.2], "iao_charge": -0.36}, {"atom": "O131", "bonds_angstrom": {"N261": 1.332, "Hf176": 2.216, "Hf164": 2.415}, "bond_angles_degrees": [72.7, 125.7, 161.5], "iao_charge": -0.39, "iao_charge_in_the_clean_stack": -0.78}, {"atom": "Zn49", "bonds_angstrom": {"O228": 1.952, "O96": 1.975, "O110": 2.0}, "bond_angles_degrees": [117.8, 119.4, 120.0], "iao_charge": 1.48, "iao_charge_in_the_clean_stack": 1.47}, {"atom": "O98", "bonds_angstrom": {"Hf169": 2.097, "Hf148": 2.159, "In38": 2.179}, "bond_angles_degrees": [91.7, 102.4, 145.9], "iao_charge": -0.87, "iao_charge_in_the_clean_stack": -0.99}, {"atom": "Hf159", "bonds_angstrom": {"O129": 2.102, "O64": 2.118, "O198": 2.137, "O217": 2.16, "O140": 2.174, "N261": 2.293, "O214": 2.363}, "iao_charge": 1.55, "iao_charge_in_the_clean_stack": 1.58}, {"atom": "Hf165", "bonds_angstrom": {"O138": 1.997, "O223": 2.007, "O187": 2.072, "O140": 2.09, "O127": 2.183, "O71": 2.246, "N261": 2.839}, "iao_charge": 1.5, "iao_charge_in_the_clean_stack": 1.5}], "new_bonds_angstrom": {"O64–Hf173": 2.42, "O73–Hf164": 2.26, "O131–Hf164": 2.41, "O131–N261": 1.33, "Hf159–N261": 2.29, "Hf165–N261": 2.84, "Hf176–N261": 2.22, "Hf178–O242": 2.59}, "broken_bonds_angstrom": {"Zn49–O98": 2.94, "O131–Hf159": 3.24, "O131–Hf165": 3.89}, "largest_move_of_a_host_atom_angstrom": {"within 5 Å": 1.79, "beyond": 0.66}, "hirshfeld_spins": {"N261": 0.55, "O131": 0.29}, "hyperfine_couplings_MHz": [{"atom": "O131", "isotope": "O-17", "isotropic": -33.2, "principal_values": [-137.6, 17.0, 21.0]}, {"atom": "N261", "isotope": "N-14", "isotropic": 23.0, "principal_values": [-9.8, -7.5, 86.3]}, {"atom": "Hf176", "isotope": "Hf-177", "isotropic": -11.5, "principal_values": [-12.4, -11.7, -10.4]}, {"atom": "Hf159", "isotope": "Hf-177", "isotropic": -10.1, "principal_values": [-12.0, -11.2, -7.0]}], "localised_orbitals": [{"eV": 0.68, "spin": "up", "filling": 1.0, "share_on_the_near_atoms": 0.92, "largest_shares": {"N261": 0.43, "O131": 0.24}}, {"eV": 0.98, "spin": "up", "filling": 1.0, "share_on_the_near_atoms": 0.96, "largest_shares": {"N261": 0.49, "O131": 0.31}}, {"eV": 0.99, "spin": "down", "filling": 1.0, "share_on_the_near_atoms": 0.93, "largest_shares": {"N261": 0.44, "O131": 0.24}}, {"eV": 4.16, "spin": "down", "filling": 0.0, "share_on_the_near_atoms": 0.94, "largest_shares": {"N261": 0.45, "O131": 0.23, "Hf159": 0.07}}], "included_correction_for_periodic_images_eV": 0.16, "near_atoms_angstrom": {"O131": [-0.47, 0.99, 0.26], "O201": [-0.4, -0.7, -1.97], "Hf164": [0.99, 1.08, -1.66], "Hf167": [-0.71, -2.09, -0.46], "N261": [-1.66, 1.59, 0.36], "O254": [-1.43, -1.34, 1.29], "Hf176": [-1.28, 0.5, 2.26], "O126": [0.68, 0.05, 2.79], "O88": [2.43, -0.44, -1.49], "O92": [0.98, -2.69, 0.59], "O202": [2.74, -0.3, 1.08], "O248": [2.25, 2.05, -0.42], "O198": [-0.56, 2.51, -1.76], "Hf166": [1.64, -1.64, 2.21], "O208": [-0.67, 2.37, 2.92], "O117": [1.4, 0.23, -3.67], "O187": [-3.8, -0.06, -1.1], "Hf159": [-2.3, 3.4, -0.89], "O138": [-3.35, 0.75, 2.5], "Hf165": [-4.32, 0.69, 0.76], "O127": [4.76, 0.95, -0.24], "O140": [-4.14, 2.6, -0.06], "O129": [-3.38, 2.81, -2.59], "O217": [-2.6, 4.61, 0.88], "O64": [-1.15, 5.04, -1.59], "O223": [-5.36, -0.98, 1.13], "Hf148": [-1.84, -0.37, 5.73], "O71": [5.41, 1.94, 2.12], "O214": [-3.82, 5.17, -1.28], "Hf169": [-1.32, 2.62, 6.14], "O98": [-1.56, 0.96, 7.41], "O110": [1.16, 0.89, 8.6], "O96": [0.34, -2.38, 9.04], "Zn49": [-0.01, -0.48, 9.45], "In38": [-2.46, 1.85, 9.18], "O228": [-1.75, 0.02, 10.18]}}, "change of HSE06's formation energy in a cell of twice the area, eV": -0.12, "higher_forms_without_the_electronic_search": {"HSE06": [{"eV_higher": 0.05, "net_spin_moment_mu_B": 1, "new_bonds_angstrom": {"O64–Hf173": 2.22, "O73–Hf164": 2.38, "O89–Hf174": 2.69, "O131–N261": 1.35, "O136–Hf147": 2.83, "Hf164–N261": 2.27, "Hf176–N261": 2.19}, "broken_bonds_angstrom": {"Zn49–O98": 2.96, "O64–Hf180": 2.98, "O109–Hf147": 3.09, "O131–Hf165": 2.9}}], "r²SCAN": [{"eV_higher": 0.09, "net_spin_moment_mu_B": 1, "new_bonds_angstrom": {"O64–Hf173": 2.42, "O73–Hf164": 2.3, "O131–N261": 1.38, "Hf164–N261": 2.31, "Hf176–N261": 2.21, "Hf178–O242": 2.63}, "broken_bonds_angstrom": {"Zn49–O98": 2.9, "O131–Hf165": 2.92}}, {"eV_higher": 0.14, "net_spin_moment_mu_B": 1, "new_bonds_angstrom": {"O73–Hf164": 2.14, "Hf164–N261": 2.17, "Hf167–N261": 2.14, "Hf178–O242": 2.38, "O201–N261": 1.38}, "broken_bonds_angstrom": {"Hf164–O201": 3.09}}, {"eV_higher": 0.62, "net_spin_moment_mu_B": 1, "new_bonds_angstrom": {"Zn49–O215": 2.3, "O64–Hf173": 2.46, "O73–Hf164": 2.16, "O131–N261": 1.38, "Hf159–N261": 2.18, "Hf166–O254": 2.5, "Hf169–O208": 2.69, "Hf175–N261": 2.57, "Hf178–O242": 2.39}, "broken_bonds_angstrom": {"Zn49–O98": 3.06}}, {"eV_higher": 0.84, "net_spin_moment_mu_B": 1, "new_bonds_angstrom": {"O73–Hf164": 2.39, "O126–N261": 1.37, "Hf164–N261": 2.21, "Hf166–O184": 2.18, "Hf167–N261": 2.22, "Hf178–O242": 2.56}, "broken_bonds_angstrom": {"Zn49–O98": 2.94, "O126–Hf141": 3.08, "Hf153–O184": 3.26}}, {"eV_higher": 0.88, "net_spin_moment_mu_B": 1, "new_bonds_angstrom": {"O64–Hf173": 2.21, "O73–Hf164": 2.45, "O89–Hf174": 2.37, "O126–N261": 1.37, "Hf164–N261": 2.33, "Hf166–O184": 2.69, "Hf167–N261": 2.65, "Hf176–N261": 2.21}, "broken_bonds_angstrom": {"O64–Hf180": 2.84, "O109–Hf147": 3.12, "O126–Hf141": 2.95}}]}}, {"charge": "+1", "formation_energy_eV": {"HSE06": 2.71, "HISS": 2.43, "r²SCAN": 3.67}, "in_HSE06": {"net_spin_moment_mu_B": 0, "atoms": [{"atom": "N261", "bonds_angstrom": {"O131": 1.491, "Hf176": 2.142, "Hf159": 2.165, "Hf165": 2.529}, "bond_angles_degrees": [69.3, 88.2, 98.4, 121.2, 134.1, 150.5], "iao_charge": -0.56}, {"atom": "O131", "bonds_angstrom": {"N261": 1.491, "Hf176": 2.133, "Hf164": 2.242}, "bond_angles_degrees": [69.9, 126.0, 161.7], "iao_charge": -0.52, "iao_charge_in_the_clean_stack": -0.78}, {"atom": "Hf159", "bonds_angstrom": {"O129": 2.13, "O198": 2.133, "O140": 2.14, "O64": 2.156, "N261": 2.165, "O217": 2.195, "O214": 2.498}, "iao_charge": 1.52, "iao_charge_in_the_clean_stack": 1.58}, {"atom": "Hf165", "bonds_angstrom": {"O138": 2.013, "O223": 2.04, "O140": 2.068, "O187": 2.085, "O127": 2.258, "O71": 2.327, "N261": 2.529}, "iao_charge": 1.49, "iao_charge_in_the_clean_stack": 1.5}], "new_bonds_angstrom": {"O73–Hf164": 2.41, "O131–Hf164": 2.24, "O131–N261": 1.49, "Hf159–N261": 2.16, "Hf165–N261": 2.53, "Hf176–N261": 2.14}, "broken_bonds_angstrom": {"O131–Hf159": 3.2, "O131–Hf165": 3.72}, "largest_move_of_a_host_atom_angstrom": {"within 5 Å": 1.83, "beyond": 0.28}, "localised_orbitals": [{"eV": 0.65, "spin": "both", "filling": 1.0, "share_on_the_near_atoms": 0.9, "largest_shares": {"N261": 0.44, "O131": 0.17}}, {"eV": 1.78, "spin": "both", "filling": 1.0, "share_on_the_near_atoms": 0.95, "largest_shares": {"N261": 0.51, "O131": 0.24}}], "included_correction_for_periodic_images_eV": 0.05, "near_atoms_angstrom": {"O131": [-0.51, 0.8, 0.18], "Hf164": [0.91, 1.02, -1.55], "O201": [-0.46, -0.79, -2.02], "Hf167": [-0.74, -2.08, -0.42], "N261": [-1.82, 1.49, 0.33], "O254": [-1.56, -1.39, 1.3], "Hf176": [-1.27, 0.52, 2.15], "O126": [0.69, 0.03, 2.74], "O88": [2.4, -0.48, -1.46], "O92": [0.95, -2.63, 0.59], "O202": [2.8, -0.32, 1.07], "O248": [2.25, 2.03, -0.41], "O198": [-0.56, 2.46, -1.75], "Hf166": [1.68, -1.65, 2.19], "O208": [-0.66, 2.35, 2.94], "O117": [1.33, 0.22, -3.64], "O187": [-3.84, -0.1, -1.18], "Hf159": [-2.28, 3.29, -0.79], "O138": [-3.32, 0.77, 2.53], "Hf165": [-4.19, 0.69, 0.72], "O127": [4.78, 0.91, -0.25], "O140": [-4.17, 2.61, -0.04], "O129": [-3.34, 2.79, -2.57], "O64": [-1.06, 4.96, -1.39], "O217": [-2.66, 4.6, 0.93], "O223": [-5.3, -0.97, 1.14], "O71": [5.43, 1.93, 2.13], "O214": [-3.83, 5.19, -1.25]}}, "change of HSE06's formation energy in a cell of twice the area, eV": -0.11, "higher_forms_without_the_electronic_search": {"HSE06": [{"eV_higher": 0.12, "net_spin_moment_mu_B": 0, "new_bonds_angstrom": {"O64–Hf173": 2.17, "O89–Hf174": 2.36, "O126–N261": 1.48, "Hf164–N261": 2.11, "Hf166–O184": 2.71, "Hf167–N261": 2.27, "Hf176–N261": 2.21}, "broken_bonds_angstrom": {"O89–Hf173": 2.89, "O109–Hf147": 3.14, "O126–Hf141": 2.89, "Hf154–O217": 2.86}}], "r²SCAN": [{"eV_higher": 0.2, "net_spin_moment_mu_B": 0, "new_bonds_angstrom": {"O64–Hf173": 2.2, "O89–Hf174": 2.35, "O126–N261": 1.51, "Hf164–N261": 2.13, "Hf166–O184": 2.78, "Hf167–N261": 2.27, "Hf176–N261": 2.22}, "broken_bonds_angstrom": {"O89–Hf173": 2.84, "O109–Hf147": 3.13, "O126–Hf141": 2.85}}, {"eV_higher": 0.25, "net_spin_moment_mu_B": 2, "new_bonds_angstrom": {"O73–Hf164": 2.3, "Hf164–N261": 2.23, "Hf167–N261": 2.73, "Hf176–N261": 2.29, "Hf178–O242": 2.48}}, {"eV_higher": 0.46, "net_spin_moment_mu_B": 0, "new_bonds_angstrom": {"O64–Hf173": 2.16, "O73–Hf164": 2.66, "O89–Hf174": 2.23, "Hf164–N261": 2.08, "Hf166–O184": 2.42, "Hf167–N261": 2.22, "O202–N261": 1.51}, "broken_bonds_angstrom": {"O64–Hf180": 2.86, "O89–Hf173": 2.92, "O109–Hf147": 3.11, "Hf141–O184": 2.89}}, {"eV_higher": 0.53, "net_spin_moment_mu_B": 0, "new_bonds_angstrom": {"Hf164–N261": 2.32, "Hf166–N261": 2.48, "Hf167–N261": 2.23, "Hf176–N261": 2.28, "O254–N261": 1.59}, "broken_bonds_angstrom": {"Hf156–O254": 2.95}}]}}, {"charge": "0", "formation_energy_eV": {"HSE06": 5.21, "HISS": 5.34, "r²SCAN": 5.12}, "in_HSE06": {"net_spin_moment_mu_B": 1, "atoms": [{"atom": "N261", "bonds_angstrom": {"Hf164": 2.115, "Hf167": 2.236, "Hf176": 2.332}, "bond_angles_degrees": [99.0, 118.0, 141.4], "iao_charge": -0.69}, {"atom": "Hf164", "bonds_angstrom": {"O248": 1.976, "O88": 2.081, "O198": 2.091, "N261": 2.115, "O117": 2.205, "O73": 2.464}, "iao_charge": 1.54, "iao_charge_in_the_clean_stack": 1.61}, {"atom": "O201", "bonds_angstrom": {"Hf174": 1.984, "Hf167": 2.112, "Hf173": 2.366}, "bond_angles_degrees": [90.3, 96.2, 157.1], "iao_charge": -0.79, "iao_charge_in_the_clean_stack": -0.8}], "new_bonds_angstrom": {"O73–Hf164": 2.46, "Hf164–N261": 2.11, "Hf167–N261": 2.24, "Hf173–O201": 2.37, "Hf176–N261": 2.33, "Hf178–O242": 2.41}, "broken_bonds_angstrom": {"Hf164–O201": 3.28}, "largest_move_of_a_host_atom_angstrom": {"within 5 Å": 0.7, "beyond": 0.46}, "hirshfeld_spins": {"N261": 0.76}, "hyperfine_couplings_MHz": [{"atom": "N261", "isotope": "N-14", "isotropic": 21.2, "principal_values": [-16.8, -16.1, 96.5]}, {"atom": "Hf164", "isotope": "Hf-177", "isotropic": -33.8, "principal_values": [-35.3, -34.8, -31.5]}, {"atom": "O131", "isotope": "O-17", "isotropic": -11.4, "principal_values": [-21.0, -6.7, -6.5]}, {"atom": "Hf167", "isotope": "Hf-177", "isotropic": -19.2, "principal_values": [-20.7, -19.4, -17.4]}], "localised_orbitals": [{"eV": 0.42, "spin": "up", "filling": 1.0, "share_on_the_near_atoms": 0.6, "largest_shares": {"N261": 0.32, "O254": 0.06, "O131": 0.05, "O246": 0.05}}, {"eV": 0.61, "spin": "up", "filling": 1.0, "share_on_the_near_atoms": 0.74, "largest_shares": {"N261": 0.39, "O131": 0.16}}, {"eV": 0.63, "spin": "down", "filling": 1.0, "share_on_the_near_atoms": 0.78, "largest_shares": {"N261": 0.42, "O254": 0.13}}, {"eV": 0.89, "spin": "down", "filling": 1.0, "share_on_the_near_atoms": 0.85, "largest_shares": {"N261": 0.53}}, {"eV": 4.07, "spin": "down", "filling": 0.0, "share_on_the_near_atoms": 0.92, "largest_shares": {"N261": 0.61}}], "included_correction_for_periodic_images_eV": 0.0, "near_atoms_angstrom": {"N261": [0.0, 0.0, 0.0], "Hf164": [1.09, 0.99, -1.52], "Hf167": [-0.73, -2.07, -0.41], "Hf176": [-1.2, 0.43, 1.95], "O254": [-1.76, -1.46, 1.26], "O131": [-2.15, 1.58, 0.51], "O126": [0.69, 0.0, 2.72], "O198": [-0.53, 2.3, -1.66], "O92": [0.93, -2.75, 0.62], "O88": [2.53, -0.51, -1.46], "O201": [-0.86, -1.48, -2.43], "O202": [2.83, -0.33, 1.09], "O248": [2.34, 2.06, -0.43], "Hf166": [1.69, -1.69, 2.15], "O208": [-0.66, 2.28, 2.85], "O117": [1.34, 0.1, -3.52], "O187": [-3.77, -0.05, -1.12], "Hf174": [-0.2, -0.9, -4.21], "O73": [1.91, 2.87, -2.88], "Hf173": [-1.37, -3.71, -3.06]}}, "change of HSE06's formation energy in a cell of twice the area, eV": 0.04}, {"charge": "−1", "formation_energy_eV": {"HSE06": 7.67, "HISS": 8.48, "r²SCAN": 6.79}, "in_HSE06": {"net_spin_moment_mu_B": 0, "atoms": [{"atom": "N261", "bonds_angstrom": {"Hf164": 1.998, "Hf167": 2.167, "Hf176": 2.211, "Hf166": 2.324}, "bond_angles_degrees": [91.9, 93.3, 102.3, 103.4, 128.0, 129.8], "iao_charge": -0.91}], "new_bonds_angstrom": {"Hf164–N261": 2.0, "Hf166–N261": 2.32, "Hf167–N261": 2.17, "Hf176–N261": 2.21}, "largest_move_of_a_host_atom_angstrom": {"within 5 Å": 0.19, "beyond": 0.14}, "localised_orbitals": [{"eV": 0.69, "spin": "both", "filling": 1.0, "share_on_the_near_atoms": 0.8, "largest_shares": {"N261": 0.37, "O254": 0.17, "Hf164": 0.07, "O126": 0.06}}, {"eV": 0.9, "spin": "both", "filling": 1.0, "share_on_the_near_atoms": 0.81, "largest_shares": {"N261": 0.43, "O131": 0.09}}, {"eV": 1.29, "spin": "both", "filling": 1.0, "share_on_the_near_atoms": 0.89, "largest_shares": {"N261": 0.52}}], "included_correction_for_periodic_images_eV": 0.05, "near_atoms_angstrom": {"N261": [0.21, -0.27, 0.49], "Hf164": [0.83, 0.65, -1.17], "Hf167": [-0.72, -2.06, -0.29], "O201": [-0.57, -0.92, -2.06], "Hf176": [-1.21, 0.42, 2.04], "O131": [-2.13, 1.54, 0.52], "O254": [-1.93, -1.45, 1.28], "O198": [-0.47, 2.29, -1.56], "Hf166": [1.48, -1.49, 2.01], "O88": [2.48, -0.61, -1.4], "O248": [2.28, 1.95, -0.44], "O126": [0.62, 0.07, 3.01], "O92": [0.92, -2.88, 0.66], "O202": [2.98, -0.37, 1.2], "O208": [-0.71, 2.32, 2.86], "O117": [1.35, 0.12, -3.59], "O187": [-3.79, -0.06, -1.15]}}, "change of HSE06's formation energy in a cell of twice the area, eV": 0.05}], "to_add_to_HSE06's_formation_energies_eV": {"with O from amorphous HfO₂ that is in equilibrium with the element Hf": -5.2}, "agreement_of_the_functionals": {"formation_energies_of_one_sign": "5 of 7"}, "run_times": ["r²SCAN relaxation in our DFT code, 49 runs (260 atoms): 194 to 1,857 s each on 16 vCPUs (AMD EPYC, AMD EPYC 9755, Intel Xeon, Intel Xeon 6975P-C, Intel Xeon Platinum 8375C).", "search of the defect's forms with the learned potential PET-MAD, 2 runs (260 atoms): 117 to 162 s each on 16 vCPUs (Intel Xeon).", "r²SCAN single point with a search for lower states in our DFT code, 8 runs (260 atoms): 201 to 1,852 s each on 32 vCPUs (AMD EPYC, AMD EPYC 9755, Intel Xeon).", "r²SCAN rough single points on the proposed forms in our DFT code, 4 runs (260 atoms): 175 to 491 s each on 16 vCPUs (AMD EPYC, Intel Xeon).", "relaxations with a learned potential, and not DFT, 13 runs (260 atoms): 5 to 18 s each on one shared H100.", "r²SCAN single point with a search for lower states in our DFT code, 3 runs (260 atoms): 18 to 19 s each on one H100.", "HSE06 relaxation in our DFT code, 3 runs (260 atoms): 405 to 648 s each on 32 vCPUs (AMD EPYC, Intel Xeon).", "HSE06 single point with a search for lower states in our DFT code, 2 runs (260 atoms): 1,134 to 2,122 s each on 32 vCPUs (AMD EPYC).", "HSE06 relaxation in our DFT code, 18 runs (260 to 520 atoms): 25 to 173 s each on one H100.", "HSE06 single point with a search for lower states in our DFT code, 14 runs (260 atoms): 59 to 342 s each on one H100.", "HISS single point with a search for lower states in our DFT code, 7 runs (260 atoms): 71 to 164 s each on one H100.", "HISS single point with a search for lower states in our DFT code (260 atoms): 1,857 s on 32 vCPUs (Intel Xeon).", "TASK single point with a search for lower states in our DFT code, 7 runs (260 atoms): 18 to 36 s each on one H100.", "TASK single point with a search for lower states in our DFT code (260 atoms): 219 s on 32 vCPUs (AMD EPYC).", "r²SCAN relaxation in our DFT code (260 atoms): 24 s on one H100.", "HSE06 relaxation in our DFT code (520 atoms): 54 s on one H200."]}